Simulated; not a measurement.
{"formula": "Al2(SeO4)3", "space_group": "Pbcn", "property": "orbital make-up of the electronic states", "method": {"name": "r²SCAN, with Löwdin's projections of the states", "program": "our DFT code", "known_error": "In our tests on 61 crystals, our DFT code and VASP agreed within 0.05 eV on a centre and 1 point on a share nine times in ten, but another choice of orbitals often changes a share by 10 to 60% of itself, and typically moves a centre by 0.1 eV, or by 0.3 for an early metal's d and 0.7 for a metal's p."}, "notes": ["Our DFT code projects the states on free atoms' orbitals, made orthogonal by Löwdin's method, and our own script averages over energy, so counts and shares are approximate.", "A shell's centre is the mean energy of the middle 80% of its filled states, over all its element's atoms, and its marks are the means around their 10% and 90% points. Its count includes its share of the bonds, so a formally empty shell has one too.", "Energies are from the valence-band top, and states are counted down to −12 eV. A shell may have gaps between its marks, so its centre is a mean and needn't be a level. Weight in a distant band can pull a mark far out, and the centre too.", "The shares of the highest filled and the lowest empty state are means over any states that are degenerate with them. Those within 0.3 eV can differ, since a flatter band nearby can outweigh that state.", "These states are calculated without spin–orbit coupling, which would split Se 4p.", "The remaining notes are on the crystal's structure and ground state.", "The gap in r²SCAN is typically 20 to 30% too narrow, by our tests."], "caution": "Some of these results are doubtful; see the notes after them.", "structure": {"cell": {"a": 11.736, "b": 8.598, "c": 8.584}, "sites": [["Al", "8d", 0.1211, 0.2497, 0.0403], ["Se", "4c", 0, 0.5197, 0.25], ["Se", "8d", 0.1482, 0.0911, 0.377], ["O", "8d", 0.0201, 0.1532, 0.4125], ["O", "8d", 0.0476, 0.3732, 0.8907], ["O", "8d", 0.1056, 0.411, 0.1902], ["O", "8d", 0.1512, 0.0989, 0.8878], ["O", "8d", 0.1899, 0.1297, 0.199], ["O", "8d", 0.2319, 0.1694, 0.5063]], "relaxed_in": "r²SCAN", "starting_structure": "a calculated one from the Materials Project"}, "values": {"filled_shells": {"Al 3p": {"electrons_per_atom": 0.7, "centre_eV": -5.78, "lower_mark_eV": -10.2, "upper_mark_eV": -2.2}, "Se 4p": {"electrons_per_atom": 1.4, "centre_eV": -5.82, "lower_mark_eV": -7.2, "upper_mark_eV": -2.9}, "O 2p": {"electrons_per_atom": 4.9, "centre_eV": -2.47, "lower_mark_eV": -6.9, "upper_mark_eV": -0.5}}, "shares_within_0.3_eV_of_the_valence_band_top_percent": {"O 2p": 98, "the rest": 1}, "shares_within_0.3_eV_of_the_conduction_band_bottom_percent": {"O 2p": 32, "Al 3p": 2, "the rest": 66}, "shares_of_the_highest_filled_state_percent": {"O 2p": 99, "the rest": 1}, "shares_of_the_lowest_empty_state_percent": {"O 2p": 30, "the rest": 70}}, "ground_state": {"method": "r²SCAN", "program": "our DFT code", "energy_above_hull_meV_per_atom": 21, "magnetic_order": "none"}, "notes_on_the_results": {"notes": ["What a shell has below the lowest energy that is counted, as in the 2s bands of N, O and F, is left out, so its count can be short. That limit may run through a band here, so the marks and centres of Al 3p may depend on it.", "The rest of the states lies in shells that aren't named, such as most elements' outer s, or in no orbital, as between the atoms. At the conduction-band bottom it is so large that the named shells are a poor description.", "The remaining notes are on the crystal's structure and ground state.", "The crystal lies 21 meV per atom above another structure of this formula, one from the Materials Project in space group R-3."]}, "run_times": {"this_property": ["Our DFT code, r²SCAN single point with density of states (68 atoms, 3×3×3 k-mesh, 245-point k-mesh for the density of states): 4.0 min on 16 vCPUs (Intel Xeon)."]}}